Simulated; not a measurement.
{"property": "hyperfine couplings of a paramagnetic defect, as ESR and ENDOR would see them", "host": "bixbyite Y₂O₃", "formula": "Y2O3", "defect": "Ca on a site of Y next to Ge on a site of Y", "symbol": "Ca_Y–Ge_Y", "charge": 2, "spin_S": "1", "lies_on": "site 1 of Y's 2 kinds (6 O at a mean 2.28 Å in the crystal) and site 2 of Y's 2 kinds (6 O at a mean 2.28 Å in the crystal)", "method": "Every coupling is calculated by DFT, and not measured, in the plane-wave PAW program VASP 6.6.1 (a patched build), with the tensors as in Szász, Hornos, Marsman and Gali (Phys. Rev. B 88, 075202). Each is under its method's name: the screened hybrid HSE06; DD-PBE0, an unscreened hybrid with a share of 1/ε∞ = 0.267 of exact exchange (with ε∞ from r²SCAN in our DFT code); the meta-GGA r²SCAN; or the GGA PBEsol. With less exact exchange a trapped carrier tends to spread further. The cell has 160 sites, on r²SCAN's lattice from our DFT code, with the Γ point alone, a cutoff of 400 eV and the PAW files Ca_sv_GW, Ge_d_GW, O and Y_sv. The starting structure and the spin came from an earlier search over sites, shapes and spins, in r²SCAN and HSE06 in our DFT code. HSE06 relaxed it at that spin, aiming at forces under 0.05 eV/Å. Each method was then made self-consistent at that one structure and spin, from HSE06's orbitals. The contact term includes VASP's perturbative term for the core's polarisation at O, which VASP finds with a GGA's potential in every method. It leaves out the frozen core's polarisation at Ca, Ge and Y. No zero-field splitting is given, since this method can't give one for spins on heavier atoms or on separate anions. The calculation is scalar-relativistic, with no spin–orbit coupling, and so has no g shift and no orbital term. It has no vibrations either. Nuclear spins, moments and abundances are from EasySpin's table, after Stone (IAEA INDC(NDS)-0658 and 0650).", "lab_check": "For nuclei other than transition-metal guests' own, the method passed its check against 73 measured couplings of 45 centres: HSE06's median error in a coupling's size was 7%, with 65 within 30%. DD-PBE0's was 7%, r²SCAN's 10% and PBEsol's 19%. HSE06's median error in 16 measured quadrupole couplings' sizes was 8%, and 58 of 71 centres had the point group of their source's model. Signs weren't checked, and many of the measured values were read from abstracts or from others' tables. Another 8 measured centres have no finished calculation.", "known_error": "In tests in HSE06 on a few centres, the largest coupling of the atom with the most spin changed by up to 7% in a cell twice as large (5 centres, in SiC, AlN, Si₃N₄ and HfO₂), by up to 3% with a higher cutoff and finer grids (9 centres), and by under 1% when relaxed further (10). In the first two of those tests, weaker couplings changed by up to 11% and 6%. All of those were at the Γ point. For five more centres in smaller cells of InGaZnO₄, In₂O₃ and ZnO, three of them at a mean-value point, the higher cutoff and finer grids changed none by over 4%. In narrower gaps the spin reaches further, and the errors are larger: for Se⁺ in Si, in PBEsol, 512 sites on a mesh changed the nearest Si's coupling by about 20%, and a weaker one by over a factor of two. Each PAW file was tested on a few small radicals or free ions, against all-electron X2C in PySCF in the same functional, with the coupling's operator by our own code. Each isotope below has VASP's error in a for the worst test with s-like spin, and for the worst with pure p or d spin, whose a comes from polarisation alone, where there was such a test. Those errors are percentages of the all-electron HSE06 value, and a positive one lies on the side away from zero. With p or d spin, much of r²SCAN's and PBEsol's difference from HSE06 in a is this error in the core's treatment, so b and the atoms' spins compare the functionals more fairly. The field gradients weren't tested in that way. Quadrupole couplings of B, Zn, Ga, Ge and In may be somewhat off. Searching 61 defects again, with three times the random moves, found a lower state at 7 of their 183 stable charges (4%).", "definitions": "Couplings are for H = S·A·I, with the state's whole spin S, and include the sign of the isotope's magnetic moment. The isotropic part a is the contact term. The axial part b is half of the dipolar principal value of largest size, so an axial tensor has a + 2b along its axis and a − b across it. At g = 2, 28.0 MHz splits a line by 1 mT. Vzz is the electric field gradient's principal value of largest size, and η is |Vxx − Vyy|/|Vzz|. In the methods other than HSE06, b and Vzz are from the principal values whose axes lie nearest to HSE06's. An atom's spin is the net spin, in electrons, of all the space that is nearer to it than to any other atom, so a vacancy's is shared among its neighbours. The parts by angular momentum are those within its PAW sphere, which misses much of a diffuse orbital and can take in some of a neighbour's. Places are in Å from the defect's middle. They and the axes are in the Cartesian frame of the primitive cell below. A small v is a vacancy.", "structure_in_HSE06": {"in_words": "One Ca lies on a 6-fold site of Y, with 6 O at 2.30 to 2.68 Å. One Ge lies 0.32 Å from a 6-fold site of Y, with 4 O at 1.78 to 1.80 Å. Those two atoms are 3.81 Å apart.", "atoms_as_element_x_y_z_spin": ["Ca -1.34 -0.02 1.36 0.00", "Ge 1.34 0.02 -1.36 -0.01", "O 0.45 1.13 -0.28 0.06", "O 2.41 -0.97 -0.32 0.02", "O 2.43 0.96 -2.42 0.01", "O 0.37 -1.02 -2.46 0.06", "O -2.82 -1.42 2.42 0.00", "O -2.38 1.53 2.72 0.00", "O -2.68 1.08 -0.21 0.00", "O 0.14 -1.12 2.85 0.01", "O -0.40 -1.81 0.10 0.87", "O -0.45 1.80 -2.83 0.83"]}, "spin_on_all_atoms_by_element": {"HSE06": {"Ca": 0.0, "Ge": -0.01, "O": 2.06, "Y": -0.05}, "DD-PBE0": {"Ca": 0.0, "Ge": -0.01, "O": 2.06, "Y": -0.05}, "r²SCAN": {"Ca": 0.0, "Ge": -0.01, "O": 2.06, "Y": -0.05}, "PBEsol": {"Ca": 0.0, "Ge": -0.01, "O": 2.05, "Y": -0.04}}, "isotopes": {"⁴³Ca": {"I": "7/2", "γ/2π_MHz/T": -2.869, "Q_barn": -0.0408, "natural_abundance_percent": 0.135, "tests_on_radicals": {"with s-like spin": {"all_electron_a_in_HSE06_MHz": -299, "VASP's_error_percent": {"HSE06": 2, "r²SCAN": 3, "PBEsol": 3}}, "VASP's_error_in_b_in_HSE06_percent": -3}}, "⁷³Ge": {"I": "9/2", "γ/2π_MHz/T": -1.49, "Q_barn": -0.19, "natural_abundance_percent": 7.73, "tests_on_radicals": {"with s-like spin": {"all_electron_a_in_HSE06_MHz": -209, "VASP's_error_percent": {"HSE06": -3, "r²SCAN": -4, "PBEsol": 0}}, "with pure p spin": {"all_electron_a_in_HSE06_MHz": -60.2, "VASP's_error_percent": {"HSE06": -12, "r²SCAN": -18, "PBEsol": 1}}, "VASP's_error_in_b_in_HSE06_percent": -1}}, "¹⁷O": {"I": "5/2", "γ/2π_MHz/T": -5.774, "Q_barn": -0.0256, "natural_abundance_percent": 0.038, "tests_on_radicals": {"with s-like spin": {"all_electron_a_in_HSE06_MHz": -275, "VASP's_error_percent": {"HSE06": 3, "r²SCAN": 15, "PBEsol": 6}}, "with pure p spin": {"all_electron_a_in_HSE06_MHz": -58.8, "VASP's_error_percent": {"HSE06": 5, "r²SCAN": 69, "PBEsol": 19}}, "VASP's_error_in_b_in_HSE06_percent": 2}}, "⁸⁹Y": {"I": "1/2", "γ/2π_MHz/T": -2.095, "natural_abundance_percent": 100.0, "tests_on_radicals": {"with pure d spin": "none", "with s-like spin": {"all_electron_a_in_HSE06_MHz": -782, "VASP's_error_percent": {"HSE06": 3, "r²SCAN": 4, "PBEsol": 3}}, "VASP's_error_in_b_in_HSE06_percent": 8}}}, "about_the_shells": "No symmetry was imposed on the runs. The approximate point group has those of the crystal's operations that keep the nearby atoms within 0.07 Å (0.2 Å in a flexible network, if its bonds match), and the main spins and their couplings within 15%, in HSE06 or on a mesh if one was run. Spins and tensors are averaged over it, since the supercell and its k-point often have less symmetry than the defect. Where they split like nuclei by more than that, the group found is too low. A shell is the nuclei of one element that lie about as far from the defect's middle and whose principal values match within about 5% of the largest, by symmetry or by chance. Its values are their mean, and its place, neighbours and axis are those of one of them. Only the defect's own atoms, those with the most spin and the most strongly coupled are given, and none that lies nearly as close to the defect's image in the next cell. The values are for one frozen structure, whose spin can be gathered on fewer atoms than ESR finds. A real centre that hops or tunnels between like distortions shows their average, and one on another of the host's sites may differ.", "approximate_point_group": "C1", "shells": [{"nucleus": "⁴³Ca", "count": 1, "role": "the defect's own", "place_Å": "-1.34 -0.02 1.36", "from_the_nearest_atom_with_the_most_spin_Å": 2.38, "neighbours": "6 O at 2.30 to 2.68 Å", "spin_on_each_atom": {"HSE06": -0.004, "DD-PBE0": -0.004, "r²SCAN": -0.004, "PBEsol": -0.004}, "spin_in_its_sphere_in_HSE06": {"s": -0.001, "d": -0.002}, "isotropic_a_MHz": {"HSE06": 1.35, "DD-PBE0": 1.35, "r²SCAN": 1.5, "PBEsol": 1.18}, "axial_b_MHz": {"HSE06": -0.04, "DD-PBE0": -0.04, "r²SCAN": -0.02, "PBEsol": -0.03}, "principal_values_in_HSE06_MHz": [1.42, 1.35, 1.28], "quadrupole_coupling_eQVzz/h_MHz": {"HSE06": -4.5, "DD-PBE0": -4.49, "r²SCAN": -4.53, "PBEsol": -4.4}, "η_in_HSE06": 0.54}, {"nucleus": "⁷³Ge", "count": 1, "role": "the defect's own", "place_Å": "1.34 0.02 -1.36", "from_the_nearest_atom_with_the_most_spin_Å": 2.91, "neighbours": "4 O at 1.78 to 1.80 Å", "spin_on_each_atom": {"HSE06": -0.007, "DD-PBE0": -0.007, "r²SCAN": -0.008, "PBEsol": -0.005}, "spin_in_its_sphere_in_HSE06": {"s": -0.001, "p": -0.004, "d": -0.002}, "isotropic_a_MHz": {"HSE06": 0.99, "DD-PBE0": 0.96, "r²SCAN": 1.28, "PBEsol": 2.02}, "axial_b_MHz": {"HSE06": -0.03, "DD-PBE0": -0.03, "r²SCAN": -0.03, "PBEsol": -0.05}, "principal_values_in_HSE06_MHz": [1.02, 1.01, 0.94], "quadrupole_coupling_eQVzz/h_MHz": {"HSE06": 12.8, "DD-PBE0": 12.9, "r²SCAN": 11.9, "PBEsol": 11.9}, "η_in_HSE06": 0.48}, {"nucleus": "¹⁷O", "count": 1, "role": "the one with the most spin in HSE06", "place_Å": "-0.40 -1.81 0.10", "neighbours": "2 Y at 2.24 to 2.29 Å and 1 Ca at 2.38 Å", "spin_on_each_atom": {"HSE06": 0.867, "DD-PBE0": 0.876, "r²SCAN": 0.793, "PBEsol": 0.652}, "spin_in_its_sphere_in_HSE06": {"s": 0.011, "p": 0.683}, "isotropic_a_MHz": {"HSE06": -20.3, "DD-PBE0": -20.9, "r²SCAN": -44.1, "PBEsol": -11.3}, "core's_part_of_a_in_HSE06_MHz": 53.5, "axial_b_MHz": {"HSE06": -63.0, "DD-PBE0": -63.6, "r²SCAN": -58.6, "PBEsol": -47.1}, "principal_values_in_HSE06_MHz": [-146, 43.1, 42.3], "axis_of_b_in_HSE06": "0.55 0.61 -0.57", "quadrupole_coupling_eQVzz/h_MHz": {"HSE06": -15.6, "DD-PBE0": -15.8, "r²SCAN": -14.2, "PBEsol": -11.2}, "η_in_HSE06": 0.06}, {"nucleus": "¹⁷O", "count": 1, "place_Å": "-0.45 1.80 -2.83", "from_the_nearest_atom_with_the_most_spin_Å": 4.65, "neighbours": "3 Y at 2.25 to 2.35 Å", "spin_on_each_atom": {"HSE06": 0.834, "DD-PBE0": 0.846, "r²SCAN": 0.743, "PBEsol": 0.595}, "spin_in_its_sphere_in_HSE06": {"s": 0.011, "p": 0.664}, "isotropic_a_MHz": {"HSE06": -21.1, "DD-PBE0": -21.7, "r²SCAN": -42.9, "PBEsol": -11.0}, "core's_part_of_a_in_HSE06_MHz": 52.2, "axial_b_MHz": {"HSE06": -61.4, "DD-PBE0": -62.2, "r²SCAN": -55.6, "PBEsol": -43.4}, "principal_values_in_HSE06_MHz": [-144, 40.7, 39.9], "axis_of_b_in_HSE06": "-0.55 0.64 -0.54", "quadrupole_coupling_eQVzz/h_MHz": {"HSE06": -14.9, "DD-PBE0": -15.1, "r²SCAN": -13.2, "PBEsol": -9.97}, "η_in_HSE06": 0.07}, {"nucleus": "¹⁷O", "count": 1, "place_Å": "-2.31 3.76 -2.61", "from_the_nearest_atom_with_the_most_spin_Å": 6.49, "neighbours": "4 Y at 2.21 to 2.37 Å", "spin_on_each_atom": {"HSE06": 0.086, "DD-PBE0": 0.08, "r²SCAN": 0.121, "PBEsol": 0.148}, "spin_in_its_sphere_in_HSE06": {"s": 0.003, "p": 0.079}, "isotropic_a_MHz": {"HSE06": -8.17, "DD-PBE0": -8.15, "r²SCAN": -11.1, "PBEsol": -5.96}, "core's_part_of_a_in_HSE06_MHz": 6.34, "axial_b_MHz": {"HSE06": -7.45, "DD-PBE0": -7.02, "r²SCAN": -9.96, "PBEsol": -11.3}, "principal_values_in_HSE06_MHz": [-23.1, -0.77, -0.68], "axis_of_b_in_HSE06": "-0.66 0.70 0.26", "quadrupole_coupling_eQVzz/h_MHz": {"HSE06": -1.32, "DD-PBE0": -1.21, "r²SCAN": -1.87, "PBEsol": -2.27}, "η_in_HSE06": 0.72}, {"nucleus": "¹⁷O", "count": 1, "place_Å": "-2.31 -3.79 -0.09", "from_the_nearest_atom_with_the_most_spin_Å": 2.76, "neighbours": "4 Y at 2.20 to 2.36 Å", "spin_on_each_atom": {"HSE06": 0.064, "DD-PBE0": 0.059, "r²SCAN": 0.091, "PBEsol": 0.121}, "spin_in_its_sphere_in_HSE06": {"s": 0.002, "p": 0.059}, "isotropic_a_MHz": {"HSE06": -6.69, "DD-PBE0": -6.68, "r²SCAN": -9.08, "PBEsol": -5.29}, "core's_part_of_a_in_HSE06_MHz": 4.77, "axial_b_MHz": {"HSE06": -5.64, "DD-PBE0": -5.34, "r²SCAN": -7.68, "PBEsol": -9.33}, "principal_values_in_HSE06_MHz": [-18.0, -1.08, -1.02], "axis_of_b_in_HSE06": "0.67 0.69 0.27", "quadrupole_coupling_eQVzz/h_MHz": {"HSE06": 0.95, "DD-PBE0": 0.93, "r²SCAN": 1.23, "PBEsol": 1.35}, "η_in_HSE06": 0.74}, {"nucleus": "¹⁷O", "count": 1, "place_Å": "0.45 1.13 -0.28", "from_the_nearest_atom_with_the_most_spin_Å": 3.08, "neighbours": "1 Ge at 1.78 Å, 2 Y at 2.46 to 2.64 Å and 1 Ca at 2.68 Å", "spin_on_each_atom": {"HSE06": 0.061, "DD-PBE0": 0.058, "r²SCAN": 0.083, "PBEsol": 0.11}, "spin_in_its_sphere_in_HSE06": {"s": 0.001, "p": 0.056}, "isotropic_a_MHz": {"HSE06": -3.48, "DD-PBE0": -3.48, "r²SCAN": -5.22, "PBEsol": -2.4}, "core's_part_of_a_in_HSE06_MHz": 4.65, "axial_b_MHz": {"HSE06": -4.12, "DD-PBE0": -3.93, "r²SCAN": -5.3, "PBEsol": -6.63}, "principal_values_in_HSE06_MHz": [-11.7, 2.41, -1.14], "axis_of_b_in_HSE06": "0.32 -0.37 0.87", "quadrupole_coupling_eQVzz/h_MHz": {"HSE06": -6.2, "DD-PBE0": -6.23, "r²SCAN": -5.82, "PBEsol": -5.48}, "η_in_HSE06": 0.08}, {"nucleus": "⁸⁹Y", "count": 1, "place_Å": "-1.35 2.66 -0.95", "from_the_nearest_atom_with_the_most_spin_Å": 4.7, "neighbours": "6 O at 2.20 to 2.46 Å", "spin_on_each_atom": {"HSE06": -0.013, "DD-PBE0": -0.013, "r²SCAN": -0.013, "PBEsol": -0.011}, "spin_in_its_sphere_in_HSE06": {"s": -0.002, "p": -0.007, "d": -0.015}, "isotropic_a_MHz": {"HSE06": 4.18, "DD-PBE0": 4.2, "r²SCAN": 4.17, "PBEsol": 3.39}, "axial_b_MHz": {"HSE06": 0.08, "DD-PBE0": 0.08, "r²SCAN": 0.1, "PBEsol": 0.07}, "principal_values_in_HSE06_MHz": [4.34, 4.17, 4.04], "axis_of_b_in_HSE06": "0.68 -0.61 -0.40"}], "agreement_between_methods": {"about": "Each is against HSE06. The overlap is 1 − Σ|s − s′|/Σ(|s| + |s′|) over all atoms, and is 1 where their spins are the same. The counts and the mean are over the shells above that have a principal value of 5 MHz or more in HSE06, and the mean is of the changes' sizes, in the principal value whose axis lies nearest to that of HSE06's largest. DD-PBE0 has nearly HSE06's share of exact exchange in this host, so their agreement is little test.", "DD-PBE0": {"overlap_of_the_atoms'_spins": 0.99, "shells_with_the_same_sign_of_a": "5 of 5", "same_strongest_shell": true, "mean_change_in_the_largest_principal_value_percent": 3}, "r²SCAN": {"overlap_of_the_atoms'_spins": 0.92, "shells_with_the_same_sign_of_a": "5 of 5", "same_strongest_shell": true, "mean_change_in_the_largest_principal_value_percent": 25}, "PBEsol": {"overlap_of_the_atoms'_spins": 0.79, "shells_with_the_same_sign_of_a": "5 of 5", "same_strongest_shell": true, "mean_change_in_the_largest_principal_value_percent": 30}}, "host_crystal": {"space_group": "Ia-3", "primitive_cell_Å": ["5.3045 5.3045 5.3045", "5.3045 -5.3045 -5.3045", "-5.3045 5.3045 -5.3045"], "supercell_matrix": [[-1, 1, 0], [0, -1, 1], [1, 2, 1]], "nearest_image_Å": 15}, "run_times": ["a rough start in PBEsol or PBEsol+U, an HSE06 relaxation, and the couplings in HSE06 and then in the three other methods, in VASP (160 atoms): 7,955 s on 32 vCPUs (AMD EPYC)."]}